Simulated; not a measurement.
{"formula": "Li6Sr3Ta2O11", "space_group": "Pmma", "property": "electronic permittivity and Born charges", "method": {"name": "HSE06 perturbation theory, with the ions held, on the structure from r²SCAN", "program": "dft", "known_error": "In our tests of HSE06 on 19 crystals without moments, the electronic permittivity was typically 2% from the measured one, and at worst 35% too low."}, "notes": ["The indices and the reflectance, at normal incidence, hold well below the gap and above the vibrations, and the polarisability is by Clausius and Mossotti's relation. A single permittivity is a mean over directions, and the single index and the reflectance follow from the mean electronic permittivity. The principal indices are listed lowest first, and the birefringence is their spread.", "Tensors have x along a and y in the plane of a and b, and a Born tensor is that of the atom at its site's listed position, with a row for each direction of the field. An element's sites are numbered in the structure's order.", "The structure's stability wasn't tested in HSE06.", "The values leave out spin–orbit coupling.", "The remaining notes are on the crystal's structure and ground state.", "In a wide-gap oxide of Ti, V, Nb, Ta, Mo or W, the gap in r²SCAN is typically 0 to 15% below the measured edge of absorption, by our tests."], "values": {"electronic_permittivity": 3.33, "refractive_index": 1.83, "principal_refractive_indices": [1.808, 1.833, 1.836], "birefringence": 0.028, "reflectance_below_the_gap": 0.085, "electronic_polarisability_Å3_per_formula_unit": 26.7, "electronic_permittivity_tensor": [[3.37, 0, 0], [0, 3.27, 0], [0, 0, 3.36]], "born_charges_e": [{"site": "Li1", "mean": 1.03, "tensor": [[0.95, 0, 0.26], [0, 1.22, 0], [0.19, 0, 0.93]]}, {"site": "Li2", "mean": 1.04, "tensor": [[1.26, 0, 0], [0, 1.0, 0.18], [0, 0.13, 0.87]]}, {"site": "Li3", "mean": 1.13, "tensor": [[1.1, 0, 0], [0, 1.11, -0.12], [0, 0.18, 1.18]]}, {"site": "Sr1", "mean": 2.64, "tensor": [[2.71, 0, 0], [0, 2.16, 0], [0, 0, 3.05]]}, {"site": "Sr2", "mean": 2.46, "tensor": [[2.25, 0, -0.32], [0, 2.5, 0], [-0.19, 0, 2.63]]}, {"site": "Ta1", "mean": 5.59, "tensor": [[5.69, 0, 0.16], [0, 5.27, 0], [-0.05, 0, 5.82]]}, {"site": "Ta2", "mean": 4.65, "tensor": [[5.73, 0, 0], [0, 4.2, 0], [0, 0, 4.03]]}, {"site": "O1", "mean": -1.97, "tensor": [[-1.49, 0, 0], [0, -1.4, 0], [0, 0, -3.02]]}, {"site": "O2", "mean": -2.34, "tensor": [[-2.35, 0, -0.96], [0, -1.63, 0], [-0.84, 0, -3.05]]}, {"site": "O3", "mean": -2.22, "tensor": [[-3.16, 0, 0.02], [0, -1.96, 0], [0.02, 0, -1.56]]}, {"site": "O4", "mean": -2.07, "tensor": [[-1.76, 0, 0], [0, -2.68, 1.01], [0, 0.75, -1.76]]}, {"site": "O5", "mean": -2.24, "tensor": [[-2.31, -0.59, 0.38], [-0.52, -2.33, 0.47], [0.41, 0.42, -2.09]]}]}, "structure": {"cell": {"a": 10.566, "b": 8.329, "c": 5.816}, "sites": [["Li", "4g", 0, 0.3561, 0], ["Li", "4k", 0.25, 0.1457, 0.15], ["Li", "4k", 0.25, 0.315, 0.7813], ["Sr", "2e", 0.25, 0, 0.6166], ["Sr", "4h", 0, 0.2633, 0.5], ["Ta", "2a", 0, 0, 0], ["Ta", "2f", 0.25, 0.5, 0.2616], ["O", "2f", 0.25, 0.5, 0.9414], ["O", "4i", 0.1071, 0, 0.2813], ["O", "4j", 0.061, 0.5, 0.2511], ["O", "4k", 0.25, 0.3014, 0.4297], ["O", "8l", 0.1105, 0.1739, 0.8684]], "relaxed_in": "r²SCAN", "starting_structure": "a measured one from the Crystallography Open Database"}, "ground_state": {"method": "r²SCAN", "program": "dft", "energy_above_hull_meV_per_atom": 0, "magnetic_order": "none"}, "run_times": {"this_property": ["HSE06 single point (44 atoms, 8 k-points): 20 s on 16 vCPUs (AMD EPYC).", "HSE06 DFPT permittivity and Born charges with their ground state (44 atoms, 8 k-points, further k-points of its own for the field's response): 1.8 min on 32 vCPUs (AMD EPYC).", "Together these used 63 vCPU-minutes."]}}